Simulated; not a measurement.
{"formula": "Y8GeAs4S3", "space_group": "R-3m", "property": "Bader charges", "method": {"name": "r²SCAN, with Bader's analysis of the density", "program": "our DFT code", "known_error": "In our tests on over 100 crystals, our DFT code's and VASP's mean charges of an element differed by 0.01 e in the median, and by about 0.3 e at most, in perchlorates, where our DFT code's match a calculation with all the electrons."}, "notes": ["A Bader charge is not an oxidation state: in a salt it's usually smaller, and in an alloy it also counts how the atoms share the space.", "Our own script averages the atoms' charges, and gives any maximum of the density on a bond between two like atoms of a non-metal or metalloid to those atoms.", "Electrons between the atoms, as in an electride, count as an atom's unless the density has a maximum there."], "values": {"mean_charges_e": {"Y": 1.8, "Ge": -2.07, "As": -1.9, "S": -1.58}, "mean_basin_volumes_Å3": {"Y": 15.6, "Ge": 33.6, "As": 32.8, "S": 29.1}}, "structure": {"cell": {"a": 8.112, "c": 19.833}, "sites": [["Y", "6c", 0, 0, 0.2491], ["Y", "18h", 0.1654, 0.8346, 0.0829], ["Ge", "3a", 0, 0, 0], ["As", "3b", 0, 0, 0.5], ["As", "9d", 0.5, 0, 0.5], ["S", "9e", 0.5, 0, 0]], "relaxed_in": "r²SCAN", "starting_structure": "a calculated one from the Alexandria database"}, "ground_state": {"method": "r²SCAN", "program": "our DFT code", "energy_above_hull_meV_per_atom": 9, "magnetic_order": "none"}, "run_times": {"this_property": ["Our DFT code, r²SCAN single point with Bader charges (16 atoms, 8×8×8 k-mesh): 24 s on 16 vCPUs (AMD EPYC)."]}}